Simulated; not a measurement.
{"formula": "SO2ClF", "space_group": "Pca2_1", "property": "relaxed structure and formation energy", "method": {"name": "r²SCAN+rVV10", "program": "dft", "known_error": "On crystals of molecules or chains in our tests, it missed measured formation enthalpies by 0.07 eV per atom and volumes by 3% on average. Its competing phases and elements may have used any of our builds. Put on one zero, their energies agreed within 0.13 meV per atom in nine of ten, but about one magnetic run in fifty ended in another state."}, "notes": ["A learned potential took the relaxation's first steps, and DFT finished it. No distortion of lower symmetry was looked for, except any that an order of spins or orbitals brings, so the crystal may be unstable against one.", "The hull is built from a list of measured and predicted phases of these elements, in the same method. Most of those were relaxed by a learned potential and then loosely by DFT, which in a few left the potential's cell as it was.", "The cohesive energy is relative to free atoms, and not to free molecules.", "A label such as S1 counts that element's sites, in the structure's order.", "Our list of phases has no other structure of this formula, so none was compared.", "In a crystal of molecules, the gap in r²SCAN+rVV10 was typically 35 to 45% narrower than by G₀W₀ in our tests."], "values": {"formation_energy_eV_per_atom": -1.268, "energy_above_hull_meV_per_atom": 0, "cohesive_energy_eV_per_atom": 3.46, "band_gap_eV": 5.49, "gap_is_direct": false, "least_direct_gap_eV": 5.51, "density_g_per_cm3": 2.25, "volume_Å3_per_atom": 17.52, "magnetic_order": "none", "dimensions_of_bonding": 0, "is_polar": true, "nearest_neighbours_Å": {"S–O": 1.42, "S–F": 1.55, "S–Cl": 1.99}, "neighbours": {"S1 and S2": "2 O at 1.42 Å, 1 F at 1.55 to 1.56 Å and 1 Cl at 1.99 Å", "Cl1 and Cl2": "1 S at 1.99 Å", "O1, O2, O3 and O4": "1 S at 1.42 Å", "F1 and F2": "1 S at 1.55 to 1.56 Å"}, "lowest_mixture_of_other_formulas": [{"formula": "SO2Cl2", "space_group": "Fdd2", "share_of_atoms": 0.5, "formation_energy_eV_per_atom": -0.866, "structure_is_from": "the Materials Project"}, {"formula": "SO2F2", "space_group": "P4_12_12", "share_of_atoms": 0.5, "formation_energy_eV_per_atom": -1.669, "structure_is_from": "the Materials Project"}], "energy_above_that_mixture_meV_per_atom": 0}, "structure": {"cell": {"a": 10.75, "b": 7.426, "c": 8.781}, "sites": [["S", "4a", 0.0533, 0.0042, 0], ["S", "4a", 0.198, 0.4829, 0.0828], ["Cl", "4a", 0.0747, 0.5114, 0.2494], ["Cl", "4a", 0.1834, 0.9885, 0.84], ["O", "4a", 0.007, 0.8264, 0.4929], ["O", "4a", 0.1003, 0.9321, 0.1381], ["O", "4a", 0.144, 0.5407, 0.9437], ["O", "4a", 0.24, 0.3155, 0.5981], ["F", "4a", 0.0391, 0.1373, 0.4348], ["F", "4a", 0.2079, 0.6315, 0.6304]], "relaxed_in": "r²SCAN+rVV10", "before_relaxation": {"source": "a calculated one from the Materials Project", "space_group": "Pca2_1", "cell": {"a": 11.194, "b": 7.979, "c": 9.346}, "sites": [["S", "4a", 0.0538, 0.0058, 0], ["S", "4a", 0.1956, 0.4841, 0.0919], ["Cl", "4a", 0.076, 0.5129, 0.2492], ["Cl", "4a", 0.1775, 0.9951, 0.8456], ["O", "4a", 0.0077, 0.8381, 0.4932], ["O", "4a", 0.1022, 0.9398, 0.1294], ["O", "4a", 0.1444, 0.5378, 0.9599], ["O", "4a", 0.2444, 0.3278, 0.6083], ["F", "4a", 0.035, 0.1323, 0.4391], ["F", "4a", 0.2126, 0.6256, 0.6387]]}}, "notes_on_the_results": {"notes": ["The strongest bonds, judged by their lengths, form separate SO₂ClF groups, and the shortest contact between those is O–F at 2.87 Å.", "The formation energy is relative to orthorhombic S₈, Cl₂ molecules, O₂ molecules and F₂ molecules.", "The relaxed crystal is itself among the listed phases, one from the Materials Project, and the Materials Project or the COD lists a sample in its space group.", "No moments survive from a start with parallel spins.", "The band gap is indirect, from the zone-boundary point k = (0.5, 0.5, 0) to Γ. The least direct gap lies at Γ. Here k is in the reciprocal axes of the conventional cell."]}, "run_times": {"relaxation_and_ground_state": ["The learned potential PET-MAD, first guess at the structure, which DFT may not use (40 atoms): 12 s on 4 vCPUs (AMD EPYC).", "r²SCAN+rVV10 single point (40 atoms, 3×3×3 k-mesh, spin-polarised): 29 s on 16 vCPUs (Intel Xeon).", "r²SCAN+rVV10 relaxation, 2 runs (40 atoms): 38 s (72 k-points, 2 steps) and 43 s (3×3×3 k-mesh, 9 steps) on 16 vCPUs (Intel Xeon).", "r²SCAN+rVV10 single point with band energies, 2 runs (40 atoms, 3×3×3 k-mesh): 16 s (bands at 41 k-points) and 16 s (bands at 16 k-points) on 16 vCPUs.", "Together these used 39 vCPU-minutes."]}}